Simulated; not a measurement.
{"formula": "BiSI", "space_group": "Pnma", "property": "an insulator's quasiparticle gap, as photoemission measures it", "method": {"name": "G₀W₀, starting from the crystal as relaxed in r²SCAN+rVV10", "program": "dft", "settings": {"start": "PBE"}, "as_run": ["G₀W₀ from PBE, by the DFT code, on the structure that r²SCAN+rVV10 relaxed in the DFT code, with the screening's full dependence on frequency and without spin–orbit coupling or phonons."], "by_quantity": ["band gap, least direct gap: G₀W₀ from PBE"], "in_general": "One step of many-body perturbation theory corrects a starting functional's band edges for screened exchange and correlation. Excitons, phonons and spin–orbit coupling, which usually lower absorption edges, are left out. Started from r²SCAN it averaged 0.1 eV above 24 simple solids' measured gaps, and started from HSE06 0.3, scattering by 0.2. From r²SCAN, shallow filled d levels left gaps too narrow, by 1.4 eV in CuCl and 0.5 in ZnO, probably partly because our basis is incomplete. The DFT code calculates the quasiparticle levels. Our own scripts extrapolate them in plane waves and k-points, interpolate the corrections onto the crystal's denser bands, and for heavy atoms may estimate spin–orbit coupling from its effect in r²SCAN.", "caveats": ["One step of GW depends on its start. From PBE it usually leaves gaps too narrow, most with shallow filled d levels, or where it more than doubles PBE's gap."]}, "notes": ["G₀W₀ from PBE, by the DFT code, on the structure that r²SCAN+rVV10 relaxed in the DFT code, with the screening's full dependence on frequency and without spin–orbit coupling or phonons."], "caution": "Some of these results are doubtful; see the notes after them.", "structure": {"cell": {"a": 8.578, "b": 4.174, "c": 10.357}, "sites": [["Bi", "4c", 0.1298, 0.25, 0.1232], ["S", "4c", 0.3409, 0.25, 0.4521], ["I", "4c", 0.5094, 0.25, 0.8287]], "relaxed_in": "r²SCAN+rVV10", "starting_structure": "a measured one from the Crystallography Open Database"}, "values": {"band_gap_by_G₀W₀_from_PBE_in_eV": 2.5, "least_direct_gap_by_G₀W₀_from_PBE_in_eV": 2.51, "excess_of_the_least_direct_gap_over_the_band_gap_by_G₀W₀_from_PBE_in_eV": 0.01}, "notes_on_the_results": {"notes": ["Band gap by G₀W₀: 2.50 eV, indirect, from a point near k = (0, 0, 0.41) to a point near k = (0.25, 0, 0.42). At their nearest, the two edges' k-points lie 0.18 Å⁻¹ apart. The least direct gap is 2.51 eV, at a point near k = (0.21, 0, 0.4). Other k-points, in another valley or along a flat band, lie so near an edge in energy that whether the gap is direct is too close to tell. Taken at face value, the valence band is 0.01 eV lower at a point near k = (0.33, 0, 0.22) than at a point near k = (0, 0, 0.41). Here k is in the reciprocal axes of the conventional cell.", "In PBE, G₀W₀'s two edge states lie 1.76 eV apart. With bare exact exchange in place of PBE's exchange and correlation they would lie 7.5 eV apart, so screening takes back 5.0 eV. The quasiparticles' weights Z are 0.74 at the top and 0.78 at the bottom.", "Convergence: 20 k-points, with the screening and the empty bands cut off at 100 eV, give an unconverged 2.41 eV. Extrapolating the mesh, from 8 and 20 points, changes that by 0.00 eV. Extrapolating the basis, by runs with harder PAW files and cutoffs of up to 260 eV on a coarser mesh, and by a remainder that is fitted to higher cutoffs in small cells, changes it by +0.09 eV. An edge lies between the mesh's points, where the correction is interpolated. The numerical error is about ±0.06 eV, mostly from the basis.", "Spin–orbit coupling narrows r²SCAN's gap by 0.76 eV."], "on_the_method": {"caveats": ["An edge lies between the mesh's points, where the correction is interpolated. The numerical error is about ±0.06 eV, mostly from the basis."], "uncertainty_of_the_calculation": {"band gap": "0.06 eV"}}}, "run_times": {"this_calculation": ["G₀W₀@PBE quasiparticle energies with their ground state, 4 runs (12 atoms): from 2.0 min (2 k-points, 918 bands, 100 eV screening cutoff) to 13 min (2 k-points, 1,877 bands, 165 eV screening cutoff) on 4 vCPUs (Intel Xeon), summing to 32 min.", "G₀W₀@PBE quasiparticle energies with their ground state, 2 runs (12 atoms): 9.7 min (20 k-points, 918 bands, 100 eV screening cutoff) and 26 min (2 k-points, 3,622 bands, 260 eV screening cutoff) on 16 vCPUs (Intel Xeon).", "r²SCAN+rVV10 single point with band energies (12 atoms, 36 k-points, bands at 9 k-points): 22 s on 4 vCPUs (Intel Xeon).", "r²SCAN single point, 2 runs (12 atoms): 9 s (36 k-points) and 15 s (120 k-points) on 4 vCPUs (AMD EPYC).", "r²SCAN single point with band energies, 2 runs (12 atoms, 36 k-points): 9 s (bands at 67 k-points) and 10 s (bands at 49 k-points) on 16 vCPUs (AMD EPYC).", "r²SCAN single point with band energies, 3 runs (12 atoms, 36 k-points): from 10 s (bands at 5 k-points) to 12 s (bands at 20 k-points) on 4 vCPUs, summing to 34 s.", "r²SCAN+SOC single point with band energies (12 atoms, 36 k-points, with a search for the band edges over many further k-points): 13 s on 16 vCPUs (AMD EPYC).", "Together these used 12 vCPU-hours."]}}